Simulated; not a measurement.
{"material": "Fm-3m Ag(100) on Pm-3m Ti₃AlN(100)", "family": "joints between two conductors", "design": {"substrate": "Ti3AlN", "film": "Ag", "fit": 1}, "method": "One abrupt interface between two stoichiometric slabs in vacuum, at 0 K, with the film strained to the substrate. Indices are on the axes of each space group's standard setting. Each crystal was relaxed beforehand in r²SCAN+rVV10 in VASP. The learned potential PET-MAD ranked its faces and endings, and with D3 chose the arrangement, and but for magnetic metals and some other magnets set the film's thinning and inner displacements and each slab's far face, which DFT holds as they are. r²SCAN+rVV10 in our DFT code (PAW, 480 eV, dipole correction) relaxed up to 6 Å on each side of the interface, and the same atoms of each slab alone, for up to three pairs of endings. The values are those of the pair with the highest work of separation less the cost of its two cuts, which is the potential's less what the bare slabs gain in DFT.", "check_against_measurements": {"summary": "The works were compared with published values for 30 pairs. The 6 pairs of solid elements, whose values rest on estimated surface energies, were 0.27 J/m² off (root mean square), but the 24 of a metal on a carbide, nitride or boride, mostly measured as liquid drops and then raised by 28% (the median by which the solid metals' calculated surface energies exceed their liquids' measured surface tensions), were 1.3 J/m² too high on average, and their differences hardly beat predicting none (1.15 against 1.26 J/m²). The work functions of 41 faces, nearly all of elements, were 0.31 eV off, and 0.11 eV too low on average. Works between other compounds, and the distance, are unchecked. About a fifth of the library was added after this comparison: most of its magnets, ordered alloys and semimetals, every crystal of over 24 atoms, and those with Pr, Nd or a noble gas.", "properties": {"work of separation": {"bar": "missed, with an error in a change of 1.18 J/m², against a bar of 0.45 and 1.44 for predicting no change", "least_change_taken_as_resolved": "1.45 J/m²"}, "contact potential": {"bar": "missed, with an error in a change of 0.41 eV, against a bar of 0.30 and 0.82 for predicting no change", "least_change_taken_as_resolved": "0.45 eV"}}}, "warnings": ["Nothing tests how far the two crystals would react in time, or whether this interface could be grown. Other faces, endings or oxygen contents can give very different values."], "substrate": {"formula": "Ti3AlN", "space_group": "Pm-3m", "lattice_lengths_A": [4.11, 4.11, 4.11], "face": "(100)", "cells_in_the_ending": 1, "outer_planes_before_relaxing": "TiAl, Ti₂N at 2.1 Å", "on_the_relaxed_bare_face": "each element's outermost atom lies at a depth of 0.0 Å for Ti, 0.0 Å for Al and 2.0 Å for N", "bare_work_function_eV": 4.12}, "film": {"formula": "Ag", "space_group": "Fm-3m", "lattice_lengths_A": [4.083, 4.083, 4.083], "face": "(100)", "cells_in_the_ending": 1, "outer_planes_before_relaxing": "Ag, Ag at 2.0 Å", "note": "The lattice lengths are the unstrained crystal's, and the bare levels the strained film's.", "bare_work_function_eV": 4.37}, "fit": "2 cells of Ag(100) on 1 of Ti₃AlN(100), with [010] along [010], in 16.9 Å² and 27 atoms; the film is strained by +0.7% and +0.7% in the plane and −1.0% along its normal", "values": {"work_of_separation_J_per_m2": 2.93, "shortest_distance_across_A": 2.82, "contact_potential_eV": 0.24}, "standard_errors": {}, "definitions": {"work_of_separation_J_per_m2": "The energy to part the interface into two relaxed slabs, with the film still strained.", "shortest_distance_across_A": "The shortest distance between an atom of the substrate and one of the film.", "contact_potential_eV": "The film's work function less the substrate's, on the bare faces that join."}, "search": ["the learned potential PET-MAD, with D3's dispersion, relaxed 32 placings of 2 pairs of endings, and has a work of separation of 3.16 J/m² for this one", "Ti₃AlN ends, before relaxing and in one cell of its face, in TiAl, Ti₂N at 2.1 Å"], "other_endings": ["in the same DFT with Ti₃AlN ending in Ti₂N, TiAl at 2.1 Å, which ranks 0.66 J/m² behind: contact potential +0.59 eV and work of separation 2.27 J/m², with a bare work function of 3.78 eV for Ti₃AlN and Ag–N nearest across (its joined cell's furthest atom, of Ag, moved 0.15 Å)"], "bonding": "shortest distance across 2.82 Å (Ag–Al, the film's atom first); contacts within 1.17 times their covalent radii and 0.7 Å of both atoms' shortest: Ag–Al 23.7 per nm² at 2.82 Å, Ag–Ti 23.7 per nm² at 2.84 Å", "structure": {"cell_A": [[4.11, 0.0, 0.0], [0.0, 4.11, 0.0], [0.0, 0.0, 35.84]], "symbols": "Ti Ti N Ti Al Ti Ti N Ti Al Ti Ti N Ti Al Ag Ag Ag Ag Ag Ag Ag Ag Ag Ag Ag Ag", "substrate_atoms": 15, "positions_from_the_learned_potential_A": [[4.11, 2.06, 7.05], [2.05, 4.11, 7.06], [2.05, 2.05, 6.72], [2.05, 2.06, 8.92], [4.11, 0.0, 8.91], [4.1, 2.05, 10.97], [2.05, 0.0, 10.97], [2.05, 2.06, 10.97], [2.05, 2.06, 13.01], [0.0, 4.11, 13.01], [4.11, 2.05, 15.08], [2.06, 4.11, 15.08], [2.05, 2.05, 15.03], [2.06, 2.05, 17.07], [4.11, 4.11, 17.1], [4.11, 0.0, 29.12], [0.0, 2.06, 27.13], [0.0, 0.0, 25.1], [0.0, 2.06, 23.09], [0.0, 0.0, 21.09], [0.0, 2.06, 19.05], [2.05, 2.06, 29.12], [2.05, 0.0, 27.13], [2.06, 2.06, 25.1], [2.06, 0.0, 23.09], [2.06, 2.06, 21.07], [2.06, 0.0, 19.05]], "relaxed_positions_A": [[4.11, 2.06, 7.05], [2.05, 4.11, 7.06], [2.05, 2.05, 6.72], [2.05, 2.06, 8.92], [4.11, 0.0, 8.91], [4.1, 2.05, 10.97], [2.05, 0.0, 10.97], [2.05, 2.06, 10.97], [2.05, 2.05, 13.03], [-0.0, 4.11, 13.03], [4.11, 2.05, 15.06], [2.05, 4.11, 15.06], [2.05, 2.05, 15.09], [2.05, 2.05, 17.11], [4.11, 4.11, 17.13], [4.11, 0.0, 29.11], [-0.0, 2.05, 27.12], [0.0, 0.0, 25.09], [0.0, 2.06, 23.09], [0.0, 0.0, 21.11], [-0.0, 2.06, 19.06], [2.05, 2.06, 29.11], [2.05, -0.0, 27.12], [2.06, 2.06, 25.09], [2.06, 0.0, 23.09], [2.06, 2.06, 21.08], [2.05, 0.0, 19.06]], "largest_force_eV_per_A": 0.019}, "run_times": ["structure search with the learned potential PET-MAD and D3 (27 atoms): 87 s on 16 vCPUs (AMD EPYC).", "r²SCAN+rVV10 relaxation of a slab in our DFT code, 5 runs (12 to 27 atoms): 14 to 65 s each on 16 vCPUs (AMD EPYC, Intel Xeon).", "r²SCAN+rVV10 single point of a slab in our DFT code, 5 runs (12 to 27 atoms): 14 to 60 s each on 16 vCPUs (AMD EPYC, Intel Xeon)."]}